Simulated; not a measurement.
{"formula": "KNp2Se6", "space_group": "Immm", "property": "orbital make-up of the electronic states", "method": {"name": "r²SCAN+rVV10, with Löwdin's projections of the states", "program": "our DFT code", "known_error": "In our tests on 61 crystals, our DFT code and VASP agreed within 0.05 eV on a centre and 1 point on a share nine times in ten, but another choice of orbitals often changes a share by 10 to 60% of itself, and typically moves a centre by 0.1 eV, or by 0.3 for an early metal's d and 0.7 for a metal's p."}, "notes": ["Our DFT code projects the states on free atoms' orbitals, made orthogonal by Löwdin's method, and our own script averages over energy, so counts and shares are approximate.", "A shell's centre is the mean energy of the middle 80% of its filled states, over all its element's atoms, and its marks are the means around their 10% and 90% points. Its count includes its share of the bonds, so a formally empty shell has one too.", "Energies are from the Fermi level, and states are counted down to −12 eV, or −17 for K 3p, Np 6d and Se 4p. A shell may have gaps between its marks, so its centre is a mean and needn't be a level. Weight in a distant band can pull a mark far out, and the centre too.", "In reality the 5f states of Np are much changed by spin–orbit coupling and by correlation, which are left out, so their figures are only a rough guide.", "Densities of states are of both spins, and are converged to about 5%, except beside narrow peaks and in dips. Those at the Fermi level are averaged over about 0.1 eV, so beside a steep edge they take in its tail.", "The empty d shell of K isn't projected on, though those of Ca, Sr and Ba are. So the other atoms' figures take in part of that weight, and can read up to about a fifth higher than they would beside one of those three.", "The rest of the states lies in shells that aren't named, such as most elements' outer s, or in no orbital, as between the atoms. Most metals' empty p shells aren't projected on, so their neighbours' counts and shares take in part of that weight.", "The d shell of Np is wide enough to take in part of the neighbours' states, so its weight in the filled states and at the Fermi level can be too high.", "These states are calculated without spin–orbit coupling, which would split Se 4p.", "The remaining notes are on the crystal's structure and ground state.", "A partly filled 5f shell has several states in r²SCAN, and a calculation can end in one that is up to 0.1 eV per atom above the lowest, with another gap and another ranking of the magnetic orders.", "The ground state's moments on neptunium are the spins alone, without the orbital moments that spin–orbit coupling brings. The real moments on neptunium, and their order, may be quite different, or they may vanish.", "r²SCAN puts the filled 5f levels of neptunium too high and the empty ones too low, which can close a gap, and then makes its magnetic order unreliable.", "r²SCAN+rVV10 can give a metal moments that are too large, or that the real one lacks, and can choose the wrong order."], "caution": "The crystal's structure or ground state is in some doubt; see the notes after the results.", "structure": {"cell": {"a": 4.155, "b": 5.699, "c": 21.172}, "sites": [["K", "2a", 0, 0, 0], ["Np", "4j", 0.5, 0, 0.3162], ["Se", "4i", 0, 0, 0.2205], ["Se", "8l", 0, 0.2081, 0.4]], "relaxed_in": "r²SCAN+rVV10", "starting_structure": "a measured one from the Crystallography Open Database"}, "values": {"filled_shells": {"K 3p": {"electrons_per_atom": 6.0, "centre_eV": -14.18, "lower_mark_eV": -14.4, "upper_mark_eV": -14.1}, "Np 6d": {"electrons_per_atom": 2.2, "centre_eV": null, "lower_mark_eV": null, "upper_mark_eV": -1.4}, "Np 5f": {"electrons_per_atom": 4.1, "centre_eV": -0.81, "lower_mark_eV": -2.1, "upper_mark_eV": -0.2}, "Se 4p": {"electrons_per_atom": 4.4, "centre_eV": -2.91, "lower_mark_eV": -4.9, "upper_mark_eV": -1.3}}, "states_at_the_fermi_level_per_eV_per_atom": 0.4, "mean_states_per_eV_per_atom_in_ranges_from_the_fermi_level": {"−1.5 to 0 eV": 0.83, "−0.3 to 0 eV": 0.57, "0 to 0.3 eV": 0.34, "0 to 1.5 eV": 0.45}, "shares_at_the_fermi_level_percent": {"Np 5f": 72, "Se 4p": 21, "Np 6d": 4, "the rest": 2}, "states_at_the_fermi_level_per_eV_per_atom_of_its_element": {"Np 6d": 0.078, "Np 5f": 1.3, "Se 4p": 0.13}}, "ground_state": {"method": "r²SCAN+rVV10", "program": "our DFT code", "energy_above_hull_meV_per_atom": 0, "magnetic_order": "ferromagnetic", "kind_of_order_is_decided_in_this_method": false}, "notes_on_the_results": {"notes": ["Part of Np 6d lies far down, among the s bands, which pull its lower mark down to −12.8 eV, and can pull its centre too, which comes out at −4.26 eV, so neither is given as a value.", "Within 1.5 eV of the Fermi level the density of states, per eV and atom and averaged over about 0.1 eV, is highest (1.50) at −0.75 eV. It stays above half of that from −0.88 to −0.48 eV. Within 1.5 eV of the Fermi level it is lowest (0.058) at +0.45 eV.", "The remaining notes are on the crystal's structure and ground state.", "The magnetic order is undecided, since an order that lay near or below parallel spins in rougher runs has no final run on this structure.", "A distortion to a lower symmetry shifts atoms by up to 0.03 Å, which is averaged out in the structure that is given."]}, "run_times": {"this_property": ["Our DFT code, r²SCAN+rVV10 single point with density of states (18 atoms, 324 k-points, 1,536-point k-mesh for the density of states, spin-polarised): 14 min on 16 vCPUs (AMD EPYC)."]}}